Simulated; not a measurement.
{"formula": "Ba(H2PO2)2", "space_group": "Ccce", "property": "one free layer's structure and bands, and the energy to peel it off the crystal", "method": {"name": "r²SCAN+rVV10, with HSE06 for the gap that is marked so", "program": "dft", "known_error": "In our tests its exfoliation energies lay within the wide scatter of measurements for three crystals and 35% under the one measurement for a fourth, the gaps of 11 monolayers were on average a fifth narrower than tunnelling spectra give on a substrate (which itself narrows them), and the ionisation energies of three dichalcogenides were within 0.15 eV of the usual values on a substrate, so that with the narrow gaps their affinities came out 0.4 to 0.6 eV too large, while wide-gap BN's ionisation energy was 1.5 eV too small. Those tests were all without HSE06."}, "notes": ["The layer's values leave out spin–orbit coupling.", "The shortest contact between the crystal's layers is H–H.", "The layer was relaxed with about 14 Å of vacuum between its images, keeping its symmetry, and wasn't tested for distortions or unstable vibrations. Its cell is converged to about 0.3% by its stress, with any steps made between relaxations in fixed cells.", "The space group and the ground state are the bulk crystal's, as are the sizes of the errors in the later notes, though their warnings about the method hold for the layer too.", "The remaining notes are on the crystal's structure and ground state.", "The gap in r²SCAN+rVV10 is typically 20 to 30% too narrow, by our tests."], "caution": "Some of these results are doubtful; see the notes after them.", "values": {"exfoliation_energy_meV_per_Å2": 11.0, "exfoliation_energy_meV_per_atom": 19, "layer_band_gap_eV": 6.07, "layer_gap_is_direct": null, "layer_least_direct_gap_eV": 6.08, "layer_least_direct_gap_at": "Γ", "layer_band_gap_hse06_eV": 6.47, "layer_ionisation_energy_eV": 6.51, "layer_electron_affinity_eV": 0.44, "layer_magnetic_order": "none", "layer_thickness_between_outermost_nuclei_Å": 6.25, "layer_strain_when_freed_percent": {"least": -1.4, "greatest": 0.7}, "layer_spacing_in_the_crystal_Å": 7.53, "shortest_contact_between_layers_Å": 2.08}, "structure": {"free_layer": {"layer_group_in_its_standard_setting": "p4/nbm", "cell": {"a": 6.17, "b": 6.17, "gamma": 90.0}, "columns": ["element", "x", "y", "height_Å"], "atoms": [["Ba", 0.0, 0.0, 0.0], ["Ba", 0.5, 0.5, 0.0], ["H", 0.1261, 0.6261, -3.127], ["H", 0.3739, 0.1261, -3.127], ["H", 0.6261, 0.8739, -3.127], ["H", 0.8739, 0.3739, -3.127], ["H", 0.1261, 0.3739, 3.127], ["H", 0.3739, 0.8739, 3.127], ["H", 0.6261, 0.1261, 3.127], ["H", 0.8739, 0.6261, 3.127], ["P", 0.0, 0.5, -2.245], ["P", 0.5, 0.0, -2.245], ["P", 0.0, 0.5, 2.245], ["P", 0.5, 0.0, 2.245], ["O", 0.148, 0.352, -1.455], ["O", 0.352, 0.852, -1.455], ["O", 0.648, 0.148, -1.455], ["O", 0.852, 0.648, -1.455], ["O", 0.148, 0.648, 1.455], ["O", 0.352, 0.148, 1.455], ["O", 0.648, 0.852, 1.455], ["O", 0.852, 0.352, 1.455]], "relaxed_in": "r²SCAN+rVV10"}, "bulk_crystal": {"origin_choice": 2, "cell": {"a": 6.259, "b": 15.062, "c": 6.125}, "sites": [["Ba", "4a", 0, 0.25, 0.25], ["H", "16i", 0.1208, 0.0436, 0.6195], ["P", "8f", 0, 0.6021, 0.25], ["O", "16i", 0.1497, 0.1543, 0.896]], "relaxed_in": "r²SCAN+rVV10", "starting_structure": "a measured one from the Crystallography Open Database"}}, "ground_state": {"method": "r²SCAN+rVV10", "program": "dft", "energy_above_hull_meV_per_atom": 53, "magnetic_order": "none"}, "notes_on_the_results": {"notes": ["The layer's gap comes out indirect, with its valence top at a point 0.4 of the way from Γ to X and its conduction bottom at Γ, but by under 0.1 eV, too little for the method to settle.", "In HSE06, by the DFT code, at the same positions and without spin–orbit coupling, the layer's gap is 6.47 eV, direct or nearly so. The crystal's gap in HSE06 is 6.58 eV.", "The lowest empty level lies so near the vacuum's that it may be a diffuse state, which spreads out from the layer's faces. Its depth, and so the gap and the affinity, can depend much on the functional."]}, "run_times": {"this_property": ["r²SCAN+rVV10 single point, 8 runs (22 atoms): from 10 s to 26 s (both of those: 4×4×4 k-mesh) on 4 vCPUs (AMD EPYC), summing to 2.4 min.", "r²SCAN+rVV10 single point, 4 runs (22 atoms, 4×4×4 k-mesh): 6 to 10 s each on 16 vCPUs (AMD EPYC), summing to 32 s.", "r²SCAN+rVV10 relaxation in a fixed cell, 7 runs (22 atoms): from 9 s (16 k-points, cell with vacuum, 4 steps) to 13 s (4×4×4 k-mesh, 7 steps) on 16 vCPUs (AMD EPYC), summing to 79 s.", "r²SCAN+rVV10 single point with band energies, 2 runs (22 atoms, 16 k-points, cell with vacuum): 9 s (bands at 17 k-points) and 12 s (bands at 27 k-points) on 16 vCPUs (AMD EPYC).", "HSE06 single point with band energies, 2 runs (22 atoms): 17 s (9 k-points, bands at 1 k-point, cell with vacuum) and 19 s (3×3×3 k-mesh, bands at 4 k-points) on 16 vCPUs (AMD EPYC).", "Together these used 54 vCPU-minutes."]}}